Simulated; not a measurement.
{"formula": "NbAsSe3", "space_group": "Pnma", "property": "plasma frequency and Fermi velocity", "method": {"name": "r²SCAN+rVV10", "program": "The DFT code and BoltzTraP2 26.3.1", "known_error": "In our tests on 28 metals, its plasma frequencies missed the measured ones by 13% in the median and were mostly too high, most of all in the magnets Fe and FeSn, at 1.7 and 2.6 times the measured."}, "notes": ["BoltzTraP2 interpolated the bands from 3605 irreducible k-points. The sums over the Fermi surface are at 300 K, without spin–orbit coupling. The plasma frequency is Drude's, unscreened. All electrons are taken to have one mean free path λ, which isn't calculated. Correlations that make electrons heavier are left out."], "structure": {"cell": {"a": 14.684, "b": 3.554, "c": 9.581}, "sites": [["Nb", "4c", 0.0446, 0.25, 0.0981], ["As", "4c", 0.3083, 0.25, 0.8663], ["Se", "4c", 0.0767, 0.25, 0.3893], ["Se", "4c", 0.0745, 0.25, 0.83], ["Se", "4c", 0.3181, 0.25, 0.6142]], "relaxed_in": "r²SCAN+rVV10", "starting_structure": "a calculated one from the Alexandria database"}, "values": {"plasma_frequency_eV": 1.02, "rms_fermi_velocity_1e5_m_per_s": 1.66, "resistivity_times_mean_free_path_1e-16_ohm_m2": 89.4, "lowest_plasma_frequency_eV": 0.47, "highest_plasma_frequency_eV": 1.45, "resistivity_times_mean_free_path_along_best_axis_1e-16_ohm_m2": 45.7, "resistivity_times_mean_free_path_along_worst_axis_1e-16_ohm_m2": 314}, "ground_state": {"method": "r²SCAN+rVV10", "program": "dft", "energy_above_hull_meV_per_atom": 97, "magnetic_order": "none", "kind_of_order_is_decided_in_this_method": false}, "notes_on_the_results": {"notes": ["The plasma frequency is 1.45 eV along b, 0.89 along a and 0.47 along c, with a root mean square of 1.02. On their own k-mesh, these sums have 0.36 states per eV and atom at the Fermi level.", "The resistivity times λ is 45.7 × 10⁻¹⁶ Ω m² along b, 118 along a and 314 along c, with a harmonic mean of 89.4."]}, "run_times": {"this_property": ["r²SCAN+rVV10 single point with band energies, 15 runs (20 atoms, 84 k-points): from 25 s (bands at 90 k-points) to 1.9 min (bands at 320 k-points) on 16 vCPUs, summing to 17 min.", "BoltzTraP2, band interpolation and Boltzmann transport, 5 runs (20 atoms, 7 bands): from 3 s (40 irreducible k-points) to 17 s (1,330 irreducible k-points) on 4 vCPUs (Intel Xeon), summing to 32 s.", "BoltzTraP2, band interpolation and Boltzmann transport (20 atoms, 7 bands, 3,605 irreducible k-points): 44 s on 32 vCPUs (Intel Xeon).", "Together these used 4.9 vCPU-hours."]}}